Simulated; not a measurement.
{"series": "Ions by the loss of O from MnOFₙ, in the gas", "what_changes": "the number of F ligands, n", "about": "These values are gathered from the members' own records, and the series may have further members that aren't given here. A pair of members is compared in the methods that have both. The methods disagree on it if two put it in opposite orders, each by more than any stated margin, and it's otherwise too close to tell if one is within that margin. Signs are counted likewise. A percentage is null where the mean size is within the margin. Agreement between methods doesn't show that they're right.", "quantities": [{"quantity": "the threshold at 0 K of dissociative attachment, with the electron on what is lost, in eV", "methods_and_checks": ["A threshold is the least energy that an electron has to bring for the parts at rest, with no barrier or resonance calculated, and a negative one means that the step gives out energy. Single points in PySCF, in a triple-zeta basis with diffuse functions (quadruple zeta for CCSD(T)), on ωB97X-D3(BJ) structures, with a shared spin–orbit shift and, unless the value is vertical, zero-point energy. A member may never have been made. Each ion has the lowest form that any start reached. Other isomers weren't searched for, and may lie lower. Thresholds of attachment aren't checked against measurements."], "members": [{"member": "e⁻ + MnO → Mn + O⁻", "ωB97M-V": 2.03, "PBE0-D3(BJ)": 2.6, "r²SCAN-D4": 3.33, "B2GP-PLYP-D3(BJ)": 1.84, "CCSD(T)": 2.31}, {"member": "e⁻ + MnOF → MnF + O⁻", "note": "In ωB97M-V, MnOF is a mixture of spins (⟨S²⟩ is 6.76, against 6.00 for a pure quintet), and no energy is corrected for that.", "ωB97M-V": 2.56, "PBE0-D3(BJ)": 2.59, "r²SCAN-D4": 2.79, "B2GP-PLYP-D3(BJ)": 2.41, "CCSD(T)": 2.57}, {"member": "e⁻ + MnOF2 → MnF2 + O⁻", "note": "CCSD(T) is unsure, since its triples move it by 0.90 eV for this value. The double hybrid lies 0.68 eV outside the other functionals' range for this value. Either side may be wrong, as where one determinant describes a species badly. Its own record has more doubts.", "ωB97M-V": 0.98, "PBE0-D3(BJ)": 1.17, "r²SCAN-D4": 2.03, "B2GP-PLYP-D3(BJ)": 0.3, "CCSD(T)": 1.24}], "agreement": {"margin": 0.05, "all methods": {"on_each_member's_sign": {"agree": 3, "disagree": 0}, "on_each_pair's_order": {"agree": 2, "disagree": 1}}, "PBE0-D3(BJ) against ωB97M-V": {"on_each_member's_sign": {"agree": 3, "disagree": 0}, "on_each_pair's_order": {"agree": 2, "disagree": 0, "too_close_to_tell": 1}, "mean_difference": 0.263, "mean_absolute_difference_as_percent_of_the_mean_size": 14.2, "mean_absolute_difference_in_changes_between_members_as_percent_of_their_mean_size": 34.2}, "r²SCAN-D4 against ωB97M-V": {"on_each_member's_sign": {"agree": 3, "disagree": 0}, "on_each_pair's_order": {"agree": 2, "disagree": 1}, "mean_difference": 0.86, "mean_absolute_difference_as_percent_of_the_mean_size": 46.3, "mean_absolute_difference_in_changes_between_members_as_percent_of_their_mean_size": 67.7}, "B2GP-PLYP-D3(BJ) against ωB97M-V": {"on_each_member's_sign": {"agree": 3, "disagree": 0}, "on_each_pair's_order": {"agree": 3, "disagree": 0}, "mean_difference": -0.34, "mean_absolute_difference_as_percent_of_the_mean_size": 18.3, "mean_absolute_difference_in_changes_between_members_as_percent_of_their_mean_size": 33.5}, "CCSD(T) against ωB97M-V": {"on_each_member's_sign": {"agree": 3, "disagree": 0}, "on_each_pair's_order": {"agree": 3, "disagree": 0}, "mean_difference": 0.183, "mean_absolute_difference_as_percent_of_the_mean_size": 9.9, "mean_absolute_difference_in_changes_between_members_as_percent_of_their_mean_size": 17.1}}}, {"quantity": "the threshold at 0 K of dissociative ionisation, in eV", "methods_and_checks": ["A threshold is the least energy that an electron has to bring for the parts at rest, with no barrier or resonance calculated, and a negative one means that the step gives out energy. Single points in PySCF, in a triple-zeta basis with diffuse functions (quadruple zeta for CCSD(T)), on ωB97X-D3(BJ) structures, with a shared spin–orbit shift and, unless the value is vertical, zero-point energy. A member may never have been made. Each ion has the lowest form that any start reached. Other isomers weren't searched for, and may lie lower. The check that follows covers only the members that are marked as within it. On 16 measured thresholds of dissociative ionisation (of halomethanes, three hydrides and three carbonyls), ωB97M-V is off by a mean of 0.25 eV (2.1%), which passes the limit of 3% that was set beforehand, as do its trends."], "members": [{"member": "e⁻ + MnO → Mn⁺ + O + 2 e⁻", "note": "CCSD(T) is unsure, since its triples move it by 0.73 eV for this value.", "ωB97M-V": 11.06, "PBE0-D3(BJ)": 11.09, "r²SCAN-D4": 11.78, "B2GP-PLYP-D3(BJ)": 10.58, "CCSD(T)": 11.1}, {"member": "e⁻ + MnOF → MnF⁺ + O + 2 e⁻", "note": "In ωB97M-V, MnOF is a mixture of spins (⟨S²⟩ is 6.76, against 6.00 for a pure quintet), and no energy is corrected for that.", "ωB97M-V": 11.96, "PBE0-D3(BJ)": 12.01, "r²SCAN-D4": 12.41, "B2GP-PLYP-D3(BJ)": 11.78, "CCSD(T)": 12.02}, {"member": "e⁻ + MnOF2 → MnF2⁺ + O + 2 e⁻", "note": "ωB97M-V is 0.39 eV from CCSD(T) for this value, so the main value is unsure. CCSD(T) is unsure, since its triples move it by 0.66 eV for this value. Its own record has more doubts.", "ωB97M-V": 13.57, "PBE0-D3(BJ)": 13.61, "r²SCAN-D4": 14.2, "B2GP-PLYP-D3(BJ)": 12.99, "CCSD(T)": 13.97}], "agreement": {"margin": 0.05, "all methods": {"on_each_member's_sign": {"agree": 3, "disagree": 0}, "on_each_pair's_order": {"agree": 3, "disagree": 0}}, "PBE0-D3(BJ) against ωB97M-V": {"on_each_member's_sign": {"agree": 3, "disagree": 0}, "on_each_pair's_order": {"agree": 3, "disagree": 0}, "mean_difference": 0.04, "mean_absolute_difference_as_percent_of_the_mean_size": 0.3, "mean_absolute_difference_in_changes_between_members_as_percent_of_their_mean_size": 0.8}, "r²SCAN-D4 against ωB97M-V": {"on_each_member's_sign": {"agree": 3, "disagree": 0}, "on_each_pair's_order": {"agree": 3, "disagree": 0}, "mean_difference": 0.6, "mean_absolute_difference_as_percent_of_the_mean_size": 4.9, "mean_absolute_difference_in_changes_between_members_as_percent_of_their_mean_size": 10.8}, "B2GP-PLYP-D3(BJ) against ωB97M-V": {"on_each_member's_sign": {"agree": 3, "disagree": 0}, "on_each_pair's_order": {"agree": 3, "disagree": 0}, "mean_difference": -0.413, "mean_absolute_difference_as_percent_of_the_mean_size": 3.4, "mean_absolute_difference_in_changes_between_members_as_percent_of_their_mean_size": 15.9}, "CCSD(T) against ωB97M-V": {"on_each_member's_sign": {"agree": 3, "disagree": 0}, "on_each_pair's_order": {"agree": 3, "disagree": 0}, "mean_difference": 0.167, "mean_absolute_difference_as_percent_of_the_mean_size": 1.4, "mean_absolute_difference_in_changes_between_members_as_percent_of_their_mean_size": 14.3}}}, {"quantity": "the threshold at 0 K of dissociative attachment, with the electron on what remains, in eV", "methods_and_checks": ["A threshold is the least energy that an electron has to bring for the parts at rest, with no barrier or resonance calculated, and a negative one means that the step gives out energy. Single points in PySCF, in a triple-zeta basis with diffuse functions (quadruple zeta for CCSD(T)), on ωB97X-D3(BJ) structures, with a shared spin–orbit shift and, unless the value is vertical, zero-point energy. A member may never have been made. Each ion has the lowest form that any start reached. Other isomers weren't searched for, and may lie lower. Thresholds of attachment aren't checked against measurements."], "members": [{"member": "e⁻ + MnOF → MnF⁻ + O", "note": "In ωB97M-V, MnOF is a mixture of spins (⟨S²⟩ is 6.76, against 6.00 for a pure quintet), and no energy is corrected for that.", "ωB97M-V": 2.7, "PBE0-D3(BJ)": 2.93, "r²SCAN-D4": 3.34, "B2GP-PLYP-D3(BJ)": 2.62, "CCSD(T)": 2.75}, {"member": "e⁻ + MnOF2 → MnF2⁻ + O", "note": "ωB97M-V is 0.43 eV from CCSD(T) for this value, so the main value is unsure. CCSD(T) is unsure, since its triples move it by 0.91 eV for this value. Its own record has more doubts.", "ωB97M-V": 1.21, "PBE0-D3(BJ)": 1.56, "r²SCAN-D4": 2.53, "B2GP-PLYP-D3(BJ)": 0.74, "CCSD(T)": 1.63}], "agreement": {"margin": 0.05, "all methods": {"on_each_member's_sign": {"agree": 2, "disagree": 0}, "on_each_pair's_order": {"agree": 1, "disagree": 0}}, "PBE0-D3(BJ) against ωB97M-V": {"on_each_member's_sign": {"agree": 2, "disagree": 0}, "on_each_pair's_order": {"agree": 1, "disagree": 0}, "mean_difference": 0.29, "mean_absolute_difference_as_percent_of_the_mean_size": 14.8, "mean_absolute_difference_in_changes_between_members_as_percent_of_their_mean_size": 8.1}, "r²SCAN-D4 against ωB97M-V": {"on_each_member's_sign": {"agree": 2, "disagree": 0}, "on_each_pair's_order": {"agree": 1, "disagree": 0}, "mean_difference": 0.98, "mean_absolute_difference_as_percent_of_the_mean_size": 50.1, "mean_absolute_difference_in_changes_between_members_as_percent_of_their_mean_size": 45.6}, "B2GP-PLYP-D3(BJ) against ωB97M-V": {"on_each_member's_sign": {"agree": 2, "disagree": 0}, "on_each_pair's_order": {"agree": 1, "disagree": 0}, "mean_difference": -0.275, "mean_absolute_difference_as_percent_of_the_mean_size": 14.1, "mean_absolute_difference_in_changes_between_members_as_percent_of_their_mean_size": 26.2}, "CCSD(T) against ωB97M-V": {"on_each_member's_sign": {"agree": 2, "disagree": 0}, "on_each_pair's_order": {"agree": 1, "disagree": 0}, "mean_difference": 0.235, "mean_absolute_difference_as_percent_of_the_mean_size": 12.0, "mean_absolute_difference_in_changes_between_members_as_percent_of_their_mean_size": 24.8}}}]}